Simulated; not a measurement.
{"material": "perovskite SrHfO₃ with 1 N for O and 1 F for O in 8 formula units, in the lowest arrangement found, stress-free", "wanted": "its permittivity, soft modes and gap, as a capacitor's dielectric", "series": ["perovskite SrMO₃ with 1 N for O and 1 F for O in 8 formula units, in the lowest arrangement found, stress-free: M changes", "perovskite AHfO₃ with 1 N for O and 1 F for O in 8 formula units, in the lowest arrangement found, stress-free: A changes"], "method": "Plane-wave PAW DFT in VASP 6.6.1 (a patched build, r10), at 0 K and without spin, in a neutral periodic cell, Sr₈Hf₈O₂₂NF. It has a cutoff of 600 eV, mostly the GW potentials, a correction for Pulay stress, and 8 k-points, moved a quarter of a step off Γ. The learned potential PET-MAD relaxed all 7 distinct arrangements of the added and missing atoms. It then searched for distortions from 188 shaken starts, and PBEsol relaxed its lowest 2 minima and went on from the lowest. The arrangements had two searches, of which the second and longer favoured symmetric ones, and replaced the first only if PBEsol put it 3 meV per formula unit lower. Each functional relaxed the atoms and the lattice itself, and went on downhill wherever a vibration at Γ was unstable, alone or with a strain, whose stiffness was taken from the learned potential. So only distortions with this cell's period were tried. Force constants are by central differences: along all 117 directions in PBEsol, and along the soft and polar ones (22 in r²SCAN+rVV10 and 23 in the LDA) in the others, with PBEsol's between the rest. Optical permittivities and Born charges are by perturbation theory, which VASP doesn't have for meta-GGAs. So each permittivity that is labelled r²SCAN+rVV10 has that functional's structure and forces, but PBEsol's optical part and Born charges on that structure. For fields of 1 MV/cm, the atoms are relaxed at fixed strain under the field's forces on their zero-field Born charges, with the symmetry that the field leaves. Gaps are on a finer mesh through Γ. A hybrid's is for the r²SCAN+rVV10 structure, as PBEsol's gap there plus the hybrid's change from it on a coarse mesh. The dielectric-dependent hybrid is PBE0 with its share of exact exchange set to 1 over PBEsol's mean optical permittivity there.", "definitions": "Permittivities are relative and at fixed strain, for one domain with classical ions at 0 K, and have no part from moving walls, hopping defects or carriers. a, b and c are the conventional axes of the ideal perovskite structure, as this cell deforms them. Where it shears them, values along a, b and c are along the three perpendicular directions that lie nearest to them. A mean is a third of the trace. A numerical range is for every force constant being 0.1 eV/Å² stiffer or softer, and a permittivity is given as over a value where a direction that carries a dipole is too flat to resolve. The permittivity between two fields is the change in electric displacement over the change in field, each applied to the relaxed cell. An axis's soft mode is the lowest transverse vibration that gives at least a tenth of the ions' permittivity along it, or else the one that gives most. Where several give about a tenth, a slight change in the forces can change which that is. A negative frequency is an imaginary one. A polar distortion is one that allows a polarisation which the ions on their ideal sites wouldn't, and may be only a dopant's off-centring. Shifts are from the nearest ideal sites, less the anions' mean shift. Their polarisation has no part from the electrons, and includes that of the atoms that move around a dopant or vacancy, which isn't ferroelectricity. Space groups hold within 0.012 Å, and coordinations are Hoppe's effective ones. A cell's framework is the bonds of the cations on Hf's sites, up to 1.3 times each one's mean length. The cell counts as its phase while it keeps most of the ideal framework's bonds, gains few others, and keeps roughly its shape, so it may be tilted, distorted, or rebuilt around a dopant.", "known_errors": ["Against measurements, where the first method is judged by marks that were set beforehand. In these checks alone, a cell with any polar distortion counts as having a 1/ε of 0, since none of the measured crystals is ferroelectric.", "1/ε of zirconates, hafnates, scandates and like perovskites at room temperature, in r²SCAN+rVV10, PBEsol and the LDA: 22 values are off by a mean 10%, 13% and 11%, or with signs −2.5%, −8% and −2.3% (mark 20%). That passes.", "1/ε between undoped oxides or their axes, in r²SCAN+rVV10, PBEsol and the LDA: 20 changes are off by 23%, 24% and 26% of their mean size (mark 50%); the sign is right in 20, 20 and 20 of 20 (mark 80%). That passes. Scored again afterwards, with each polar cell's own permittivity: 20 changes are off by 24%, 26% and 26% of their mean size; the sign is right in 20, 19 and 20 of 20.", "1/ε with doping or alloying, in rutile, perovskites and MgO, where Al in rutile has only a sign, in r²SCAN+rVV10, PBEsol and the LDA: 7 changes are off by 132%, 122% and 136% of their mean size (mark 50%); the sign is right in 8, 5 and 7 of 10 (mark 80%). That misses. Scored again afterwards, with each polar cell's own permittivity: 7 changes are off by 62%, 72% and 63% of their mean size; the sign is right in 8, 6 and 7 of 10.", "The permittivity in a field has no check against measurements for such oxides.", "Undoped oxides' soft modes at room temperature, in r²SCAN+rVV10, PBEsol and the LDA: 11 values are off by a mean 17%, 27% and 15%, or with signs −14%, −27% and −9% (mark 15%). That misses.", "Undoped oxides' lattice constants at room temperature, in r²SCAN+rVV10, PBEsol and the LDA: 12 values are off by a mean 0.2%, 0.3% and 1.2%, or with signs −0.2%, −0.3% and −1.2% (mark 0.5%). That passes.", "Undoped oxides' optical permittivity, which for the first method is PBEsol's on its structure, in r²SCAN+rVV10, PBEsol and the LDA: 7 values are off by a mean 15%, 16% and 15%, or with signs 15%, 16% and 15% (mark 10%). That misses.", "Undoped oxides' gaps, mostly optical ones, in HSE06, the dielectric-dependent hybrid, r²SCAN+rVV10, PBEsol and the LDA: 18 values are off by a mean 8%, 6%, 29%, 42% and 40%, or with signs −2.6%, 3.0%, −29%, −42% and −40% (mark 10%); 11 changes are off by 38%, 20%, 38%, 48% and 43% of their mean size (mark 50%); the sign is right in 10, 11, 10, 9 and 10 of 11 (mark 80%). That passes.", "A ferroelectric cell's permittivity is that of one frozen domain. So a dopant or strain that makes it more polar can lower it here, and yet raise it at room temperature, by bringing the Curie point nearer. No such permittivity has a check against measurements.", "A finer k-mesh moved a soft mode's force constant by up to 0.1 eV/Å² in rutile, anatase and SrTiO₃, which is about 3% of a permittivity of 100, and 30% of one of 1,000. Equivalent axes can differ by as much. Four cases were repeated whole on finer meshes, which moved their gaps by under 1%.", "In the first 63 repeats in Quantum ESPRESSO, with other potentials, PBEsol's 1/ε differed by a median 3%. Soft crystals differed more: KTaO₃'s permittivity was about 330 here and 2,500 there, and BaO's 109 and 75.", "A doped cell is one arrangement, and not an average over them. So the arrangement, and the cell's shape, can decide the sign of a change, and of a trend with the share.", "The learned potential slightly favours polar forms. Of the first 135 cells that were searched again from another seed, two ended lower, by 1 and 4 meV per formula unit. "], "static_permittivity_along_a_b_c": {"r²SCAN+rVV10": [27.4, 26.2, 26.5], "PBEsol": [29.5, 27.9, 29.2], "LDA": [27.0, 26.0, 27.4]}, "mean_static_permittivity": {"r²SCAN+rVV10": 26.7, "PBEsol": 28.9, "LDA": 26.8}, "principal_static_permittivities": {"r²SCAN+rVV10": [24.4, 26.5, 29.2], "PBEsol": [26.6, 29.2, 30.9], "LDA": [24.9, 27.4, 28.1]}, "optical_permittivity_along_a_b_c": {"PBEsol on the r²SCAN+rVV10 structure": [4.49, 4.45, 4.42], "PBEsol": [4.49, 4.45, 4.42], "LDA": [4.52, 4.48, 4.44]}, "along a (the most polarisable axis in PBEsol)": {"static_permittivity's_numerical_range": {"r²SCAN+rVV10": [26.8, 28.1], "PBEsol": [28.8, 30.3], "LDA": [26.4, 27.6]}, "permittivity_between_fields_of_±1_MV_per_cm": {"r²SCAN+rVV10": 27.2, "PBEsol": 29.5, "LDA": 27.0}, "polarisation_gained_in_each_field_uC_per_cm2": {"r²SCAN+rVV10": [2.32, 2.32], "PBEsol": [2.52, 2.52], "LDA": [2.3, 2.3]}, "energy_stored_in_each_field_J_per_cm3": {"r²SCAN+rVV10": [1.16, 1.15], "PBEsol": [1.26, 1.26], "LDA": [1.15, 1.15]}}, "soft_mode_along_a_b_c_per_cm": {"r²SCAN+rVV10": [202, 212, 201], "PBEsol": [135, 205, 125], "LDA": [248, 196, 196]}, "its_share_of_the_ions'_permittivity": {"r²SCAN+rVV10": [0.1, 0.14, 0.22], "PBEsol": [0.09, 0.14, 0.15], "LDA": [0.09, 0.09, 0.18]}, "the_cell's_lowest_and_highest_optical_vibration_per_cm": {"PBEsol": [63, 931]}, "gap_eV": {"r²SCAN+rVV10": 4.1, "PBEsol": 3.6, "LDA": 3.55, "HSE06": 5.04, "dielectric-dependent hybrid": 5.58}, "dielectric-dependent_hybrid's_share_of_exact_exchange": 0.225, "space_group": {"r²SCAN+rVV10": "P1, with a polar distortion", "PBEsol": "P1, with a polar distortion", "LDA": "P1, with a polar distortion"}, "a_b_c_A": {"r²SCAN+rVV10": [4.112, 4.071, 4.066], "PBEsol": [4.109, 4.067, 4.06], "LDA": [4.073, 4.033, 4.025]}, "angles_deg": {"r²SCAN+rVV10": [90.0, 90.1, 90.2], "PBEsol": [90.0, 90.1, 90.4], "LDA": [90.0, 90.1, 90.5]}, "volume_per_formula_unit_A3": {"r²SCAN+rVV10": 68.06, "PBEsol": 67.86, "LDA": 66.12}, "mean_polar_shift_of_Hf_along_a_b_c_A": {"r²SCAN+rVV10": [-0.001, 0.008, 0.008], "PBEsol": [-0.001, 0.008, 0.009], "LDA": [-0.001, 0.008, 0.009]}, "polarisation_of_the_ions'_shifts_by_formal_charges_uC_per_cm2": {"r²SCAN+rVV10": 1.4, "PBEsol": 1.5, "LDA": 1.6}, "mean_angle_at_the_anions_that_join_octahedra_deg": {"r²SCAN+rVV10": 157.3, "PBEsol": 156.2, "LDA": 155.3}, "what_explains_them_in_r²SCAN+rVV10": {"by_element": {"Sr": {"mean_bond_A": 2.692, "shortest_bond_A": 2.487, "coordination": 8.2, "largest_shift_A": 0.19, "mean_PBEsol_born_charge_along_a_b_c_e": [2.54, 2.51, 2.47]}, "Hf": {"mean_bond_A": 2.079, "shortest_bond_A": 1.969, "coordination": 5.9, "largest_shift_A": 0.14, "mean_PBEsol_born_charge_along_a_b_c_e": [5.51, 5.61, 5.62]}, "O": {"largest_shift_A": 0.5, "mean_PBEsol_born_charge_along_a_b_c_e": [-2.58, -2.81, -2.79]}, "N": {"largest_shift_A": 0.44, "mean_PBEsol_born_charge_along_a_b_c_e": [-5.0, -1.97, -1.95]}, "F": {"largest_shift_A": 0.47, "mean_PBEsol_born_charge_along_a_b_c_e": [-2.8, -1.26, -1.24]}}, "framework's_bonds": {"ideal": 48, "lost": 0, "new": 0}, "valence_edge": {"over_the_mean_potential_at_the_oxygen_cores_eV": 122.18, "elements'_shares": {"N": 0.48, "O": 0.36, "Hf": 0.09, "Sr": 0.06}}, "conduction_edge": {"over_the_mean_potential_at_the_oxygen_cores_eV": 126.28, "elements'_shares": {"Hf": 0.83, "Sr": 0.11, "O": 0.06}}}, "changes": {"from": "perovskite SrHfO₃, stress-free", "1000 over the mean static permittivity": {"r²SCAN+rVV10": 1.1, "PBEsol": 1.3, "LDA": 1.3, "methods_agree_on_the_sign": "yes"}, "the permittivity between fields of ±1 MV/cm along the most polarisable axis": {"r²SCAN+rVV10": -0.9, "PBEsol": -1.9, "LDA": -2.2, "methods_agree_on_the_sign": "yes"}, "the gap, in eV": {"r²SCAN+rVV10": -0.68, "PBEsol": -0.58, "LDA": -0.59, "HSE06": -0.82, "dielectric-dependent hybrid": -0.81, "methods_agree_on_the_sign": "yes"}}, "r²SCAN+rVV10_structure": {"cell_A": [[8.225, -0.017, -0.004], [-0.017, 8.141, 0.001], [-0.004, 0.001, 8.131]], "fractional_positions": {"Sr": "0.0143 0.9889 0.9987; 0.9832 0.0154 0.5052; 0.0102 0.4875 0.0017; 0.9906 0.5136 0.5013; 0.5113 0.9858 0.9976; 0.4901 0.0172 0.5004; 0.5155 0.4855 0.9961; 0.4826 0.5070 0.5015", "Hf": "0.2511 0.2488 0.2501; 0.2491 0.2500 0.7506; 0.2345 0.7533 0.2553; 0.2522 0.7494 0.7498; 0.7480 0.2499 0.2491; 0.7504 0.2505 0.7499; 0.7657 0.7537 0.2523; 0.7487 0.7496 0.7483", "O": "0.2744 0.2925 0.0002; 0.9995 0.2185 0.2166; 0.2942 0.9992 0.2147; 0.2244 0.2076 0.5005; 0.9997 0.2192 0.7842; 0.2806 0.9999 0.7861; 0.2184 0.7203 0.0007; 0.2255 0.4998 0.2891; 0.3055 0.7745 0.4998; 0.0006 0.7799 0.7159; 0.2184 0.4996 0.7121; 0.7094 0.2209 0.9988; 0.4996 0.2840 0.2841; 0.7045 0.9995 0.2823; 0.7888 0.2780 0.4992; 0.4998 0.2823 0.7188; 0.7198 0.0004 0.7115; 0.7699 0.7943 0.9992; 0.7727 0.5004 0.2089; 0.7133 0.7074 0.4987; 0.5008 0.7171 0.7877; 0.7829 0.5001 0.7868", "N": "0.0001 0.7867 0.2898", "F": "0.4997 0.7113 0.2063"}}, "run_times": ["a search with the learned potential PET-MAD (40 atoms): 296 s on 16 vCPUs (AMD EPYC).", "a search with the learned potential PET-MAD (40 atoms): 329 s on 32 vCPUs (AMD EPYC).", "PBEsol relaxation in VASP, 3 runs (40 atoms): 300 to 471 s each on 32 vCPUs (AMD EPYC, Intel Xeon).", "PBEsol forces on displaced atoms in VASP, 13 runs (40 atoms): 1,320 to 3,224 s each on 32 vCPUs (AMD EPYC, Intel Xeon).", "r²SCAN+rVV10 relaxation in VASP (40 atoms): 706 s on 32 vCPUs (Intel Xeon).", "PBEsol permittivity and Born charges by perturbation theory in VASP, 2 runs (40 atoms): 1,149 to 1,744 s each on 32 vCPUs (AMD EPYC, Intel Xeon).", "r²SCAN+rVV10 forces on displaced atoms in VASP, 9 runs (40 atoms): 819 to 3,612 s each on 32 vCPUs (AMD EPYC, Intel Xeon).", "r²SCAN+rVV10 relaxation under constant forces in VASP, 2 runs (40 atoms): 1,106 to 1,238 s each on 32 vCPUs (AMD EPYC).", "r²SCAN+rVV10 levels on a fine mesh in VASP (40 atoms): 667 s on 32 vCPUs (AMD EPYC).", "PBEsol relaxation under constant forces in VASP, 2 runs (40 atoms): 210 to 337 s each on 32 vCPUs (AMD EPYC, Intel Xeon).", "PBEsol levels on a fine mesh in VASP, 2 runs (40 atoms): 457 to 614 s each on 32 vCPUs (AMD EPYC, Intel Xeon).", "LDA relaxation in VASP (40 atoms): 369 s on 32 vCPUs (AMD EPYC).", "LDA forces on displaced atoms in VASP, 5 runs (40 atoms): 238 to 2,027 s each on 32 vCPUs (AMD EPYC).", "LDA permittivity and Born charges by perturbation theory in VASP (40 atoms): 1,062 s on 32 vCPUs (AMD EPYC).", "LDA relaxation under constant forces in VASP, 2 runs (40 atoms): 378 to 392 s each on 32 vCPUs (AMD EPYC).", "LDA levels on a fine mesh in VASP (40 atoms): 710 s on 32 vCPUs (AMD EPYC).", "HSE06 single point in VASP (40 atoms): 1,347 s on 32 vCPUs (Intel Xeon).", "dielectric-dependent hybrid single point in VASP (40 atoms): 1,336 s on 32 vCPUs (AMD EPYC)."]}